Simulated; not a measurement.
{"formula": "SrRhGa2", "space_group": "R-3m", "property": "relaxed structure and formation energy", "method": {"name": "r²SCAN", "program": "dft", "known_error": "On alloys and other crystals with few anions or none in our tests, it missed measured formation enthalpies by 0.05 eV per atom and volumes by 1.5% on average. Its competing phases and elements may have used any of our builds. Put on one zero, their energies agreed within 0.13 meV per atom in nine of ten, but about one magnetic run in fifty ended in another state."}, "notes": ["A learned potential took the relaxation's first steps, and DFT finished it. No distortion of lower symmetry was looked for, except any that an order of spins or orbitals brings, so the crystal may be unstable against one.", "The hull is built from a list of measured and predicted phases of these elements, in the same method. Most of those were relaxed by a learned potential and then loosely by DFT, which in a few left the potential's cell as it was.", "In our tests the cohesive energies of 22 transition metals missed by 0.4 eV per atom on average, and a compound carries its elements' errors in proportion.", "The states at the Fermi level are averaged over about 0.1 eV.", "The formation energy is relative to fcc Sr (ferromagnetic in r²SCAN, unlike the real metal; the moments lower that metal by about 8 meV per Sr atom), fcc Rh and α-Ga."], "structure": {"cell": {"a": 4.273, "c": 16.661}, "sites": [["Sr", "3a", 0, 0, 0], ["Rh", "3b", 0, 0, 0.5], ["Ga", "6c", 0, 0, 0.2006]], "relaxed_in": "r²SCAN", "before_relaxation": {"source": "a calculated one from the Alexandria database", "space_group": "R-3m", "cell": {"a": 4.303, "c": 16.693}, "sites": [["Sr", "3a", 0, 0, 0], ["Rh", "3b", 0, 0, 0.5], ["Ga", "6c", 0, 0, 0.2036]]}}, "values": {"formation_energy_eV_per_atom": -0.639, "energy_above_hull_meV_per_atom": 67, "cohesive_energy_eV_per_atom": 3.87, "band_gap_eV": 0.0, "states_at_fermi_level_per_eV_per_atom": 0.49, "unenhanced_sommerfeld_coefficient_mJ_per_K2_per_mol_of_atoms": 1.15, "density_g_per_cm3": 6.24, "volume_Å3_per_atom": 21.95, "magnetic_order": "none", "dimensions_of_bonding": 3, "is_polar": false, "nearest_neighbours_Å": {"Rh–Ga": 2.53, "Sr–Ga": 3.31}, "neighbours": {"Sr": "8 Ga (6 at 3.31 and 2 at 3.34 Å) and 6 Rh at 3.71 Å", "Rh": "6 Ga at 2.53 Å and 6 Sr at 3.71 Å [icosahedron]", "Ga": "3 Rh at 2.53 Å, 3 Ga at 2.71 Å and 4 Sr (3 at 3.31 and 1 at 3.34 Å)"}, "lowest_mixture_of_other_formulas": [{"formula": "SrRh2Ga2", "space_group": "Fddd", "share_of_atoms": 0.625, "formation_energy_eV_per_atom": -0.768, "structure_is_from": "the Materials Project"}, {"formula": "SrGa2", "space_group": "P6/mmm", "share_of_atoms": 0.375, "formation_energy_eV_per_atom": -0.602, "structure_is_from": "the Materials Project"}], "energy_above_that_mixture_meV_per_atom": 67}, "notes_on_the_results": {"notes": ["Another structure of this formula, one built by analogy with a form of SrRhIn₂, in space group Cmcm, lies 11 meV per atom below the crystal. That structure has a formation energy of −0.650 eV per atom and 21.3 Å³ per atom, and is listed with 8 atoms in its primitive cell. On its own mesh of k-points, that structure's gap is zero in r²SCAN.", "No lower state came from starting with parallel or opposed spins."]}, "run_times": {"relaxation_and_ground_state": ["The learned potential PET-MAD, first guess at the structure, which DFT may not use (4 atoms): 8 s on 4 vCPUs (AMD EPYC).", "r²SCAN single point, 7 runs: from 4 s (4 atoms, 108 k-points, spin-polarised) to 11 s (8 atoms, 160 k-points, spin-polarised, light settings) on 4 vCPUs, summing to 42 s.", "r²SCAN single point (8 atoms, 256 k-points, spin-polarised, light settings): 14 s on 16 vCPUs (Intel Xeon).", "r²SCAN relaxation (4 atoms, 500 k-points, 4 steps): 7 s on 4 vCPUs (Intel Xeon).", "r²SCAN relaxation (4 atoms, 2,560 k-points, 6 steps): 18 s on 16 vCPUs (Intel Xeon).", "r²SCAN single point with band energies (4 atoms, 675 k-points, bands at 264 k-points): 10 s on 4 vCPUs (Intel Xeon).", "Together these used 13 vCPU-minutes."]}}